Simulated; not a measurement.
{"formula": "Ba4MgSbO8", "space_group": "Cmmm", "property": "Mössbauer parameters", "of": {"nucleus": "121Sb"}, "method": {"name": "r²SCAN", "program": "dft", "known_error": "These runs use the DFT code's usual PAW data, as the ground state did."}, "notes": ["The parameters are for atoms at rest. Velocities are for the γ ray of 37.13 keV. The coupling is eQVzz, for the ground level's tabulated quadrupole moment Q of −543 mb (Stone, IAEA, INDC(NDS)-0833, 2021).", "The hyperfine field rests on the calculated magnetic order, leaves out its orbital and dipolar parts, and isn't given as a value. At Sb in Pd₂MnSb it was 15% too large (Phys. Rev. C 13, OSTI 7362589).", "Spin–orbit coupling is left out, which can move the gradients at and beside Sb. In our tests it moved some heavy elements' by next to nothing, and Bi's in Bi₂Se₃ by over half.", "The gradients are those of the magnetic state, whose order, uneven filling of the orbitals or slight distortion can give a site a gradient or an asymmetry that the structure's symmetry forbids.", "The remaining notes are on the crystal's structure and ground state.", "r²SCAN can give a metal moments that are too large, or that the real one lacks, and can choose the wrong order."], "caution": "The crystal's structure or ground state is in some doubt; see the notes after the results.", "structure": {"cell": {"a": 5.746, "b": 13.477, "c": 5.794}, "sites": [["Ba", "4i", 0, 0.358, 0], ["Ba", "4j", 0, 0.1435, 0.5], ["Mg", "2a", 0, 0, 0], ["Sb", "2c", 0.5, 0, 0.5], ["O", "4i", 0, 0.1592, 0], ["O", "4j", 0, 0.3494, 0.5], ["O", "8o", 0.2559, 0, 0.257]], "relaxed_in": "r²SCAN", "starting_structure": "a guess, made by putting other elements into another crystal's structure, and relaxing or resizing it with learned potentials"}, "values": {"sites": {"Sb": {"isomer_shift_mm_per_s": 8.0, "quadrupole_coupling_mm_per_s": -0.56, "Vzz_1e21_V_per_m2": 1.28, "asymmetry": 0.34, "Vzz_axis": "along b (towards a neighbouring O)", "contact_hyperfine_field_T": null}}}, "ground_state": {"method": "r²SCAN", "program": "dft", "energy_above_hull_meV_per_atom": 0, "magnetic_order": "ferromagnetic", "kind_of_order_is_decided_in_this_method": false}, "notes_on_the_results": {"notes": ["At Sb the calculation gives a contact hyperfine field of −4.1 T, counted as positive along the crystal's net spin moment.", "The isomer shift is against InSb, from the density at the nucleus by a straight line that is fitted to the measured shifts of 16 sites. How well it ranks similar crystals hasn't been tested.", "The remaining notes are on the crystal's structure and ground state.", "The magnetic order is undecided, since the lowest states are too close to rank with confidence.", "The ground state's Fermi level lies about 0.3 eV below a gap of about 3.7 eV, with 1 hole between them for every 14 atoms. The crystal's carriers and moments are those of holes in its anions' p bands. A functional without exact exchange spreads such holes too far, and so can a hybrid on the same symmetric structure. A real crystal would probably trap them, on single anions or in bonds between two, and not be a magnetic metal."]}, "run_times": {"this_property": ["r²SCAN single point with electric field gradients (14 atoms, 864 k-points, spin-polarised): 49 s on 16 vCPUs (Intel Xeon).", "r²SCAN single point with electric field gradients on a coarser k-mesh as a check (14 atoms, 420 k-points, spin-polarised): 85 s on 4 vCPUs (Intel Xeon).", "Together these used 19 vCPU-minutes."]}}